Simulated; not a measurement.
{"formula": "LaBiCu2O2Se2", "space_group": "P4mm", "property": "self-trapping of a carrier as a small polaron", "of": {"carrier": "hole"}, "method": {"name": "r²SCAN supercell at one k-point, searched from several distortions in PBEsol, with the carrier's self-interaction avoided by taking its energy from an orbital of the distorted, neutral cell and its forces from a run with a twentieth of it", "program": "VASP 6.6.1, with our DFT code for the permittivities", "known_error": "In 34 cases in oxides and halides, of which only three were free holes, it agreed with measurement on whether a carrier traps itself."}, "notes": ["Only a few of the crystal's bonds and sites were distorted, so a trap elsewhere isn't ruled out.", "The values leave out spin–orbit coupling.", "The remaining notes are on the crystal's structure and ground state.", "r²SCAN binds monovalent Cu in oxides too weakly against divalent Cu and the metal, by about 0.1 eV for each Cu atom in our test against measurement. So it makes Cu₂O unstable against CuO and Cu, though the real one is stable.", "The ground state's two gaps alone don't show whether spin–orbit coupling has inverted the bands.", "r²SCAN puts Cu's and Ag's filled d levels too high, so such a compound's gap is typically 0.6 to 1.1 eV too narrow, and can close.", "With spin–orbit coupling a gap in r²SCAN is usually too narrow, unless the bands are inverted, so it needn't be nearer the real one than the gap without."], "structure": {"cell": {"a": 3.994, "c": 8.902}, "sites": [["La", "1a", 0, 0, 0], ["Bi", "1b", 0.5, 0.5, 0.2795], ["Cu", "2c", 0.5, 0, 0.6483], ["O", "2c", 0.5, 0, 0.1498], ["Se", "1a", 0, 0, 0.4843], ["Se", "1b", 0.5, 0.5, 0.8223]], "relaxed_in": "r²SCAN", "starting_structure": "a calculated one from the Open Quantum Materials Database"}, "values": {"trapping_energy_eV": 0.0}, "ground_state": {"method": "r²SCAN", "program": "our DFT code", "energy_above_hull_meV_per_atom": 8, "magnetic_order": "none"}, "notes_on_the_results": {"notes": ["The supercell has 64 atoms, and its images lie 11.3 Å apart. In that cell, at one mean-value k-point, away from Γ, VASP relaxed eight starting distortions with PBEsol, in which none bound the hole, and then the likeliest of them with r²SCAN. In r²SCAN, at that k-point, the undistorted cell's highest filled orbital is 58% on Cu and 35% on Se, counting only what lies within spheres about the atoms.", "No self-trapped hole was found. From the likeliest starting structure it spread too far to count as localised in both functionals, even when the forces that it exerts on the atoms were artificially increased. So the trapping energy is given as 0. A large polaron, wider than the cell, isn't ruled out.", "A starting distortion around a single atom was calculated for Cu, Se, O and Bi, and for no other element."]}, "run_times": {"this_property": ["Our DFT code, r²SCAN single point, 2 runs (8 atoms): 7 s (64 k-points) and 7 s (294 k-points) on 4 vCPUs (AMD EPYC).", "Our DFT code, r²SCAN DFPT permittivity and Born charges with their ground state (8 atoms, 64 k-points): 4.7 min on 4 vCPUs (AMD EPYC).", "Our DFT code, r²SCAN DFPT Γ-point phonons with their ground state (8 atoms, 64 k-points): 21 min on 4 vCPUs (AMD EPYC)."]}}